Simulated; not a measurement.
{"formula": "Sr2Pd4AuAs3", "space_group": "P-4m2", "property": "relaxed structure and formation energy", "method": {"name": "r²SCAN", "program": "dft", "known_error": "On compounds other than oxides and halides in our tests, it missed measured formation enthalpies by 0.06 eV per atom and volumes by 1.6% on average. Its competing phases and elements may have used any of our builds. Put on one zero, their energies agreed within 0.13 meV per atom in nine of ten, but about one magnetic run in fifty ended in another state."}, "notes": ["A learned potential took the relaxation's first steps, and DFT finished it. No distortion of lower symmetry was looked for, except any that an order of spins or orbitals brings, so the crystal may be unstable against one.", "The values with spin–orbit coupling rest on a further run, with no atom moved. All the others leave it out.", "The hull is built from a list of measured and predicted phases of these elements, in the same method. Most of those were relaxed by a learned potential and then loosely by DFT, which in a few left the potential's cell as it was.", "In our tests the cohesive energies of 22 transition metals missed by 0.4 eV per atom on average, and a compound carries its elements' errors in proportion.", "The states at the Fermi level are averaged over about 0.1 eV.", "A label such as Pd1 counts that element's sites, in the structure's order.", "The formation energy is relative to fcc Sr (ferromagnetic in r²SCAN, unlike the real metal; the moments lower that metal by about 8 meV per Sr atom), fcc Pd (ferromagnetic in r²SCAN, unlike the real metal; the moments lower that metal by about 10 meV per Pd atom), fcc Au and black As (not its usual form).", "Our list of phases has no other structure of this formula, so none was compared."], "structure": {"cell": {"a": 4.478, "c": 10.116}, "sites": [["Sr", "2g", 0, 0.5, 0.253], ["Pd", "1a", 0, 0, 0], ["Pd", "1b", 0.5, 0.5, 0], ["Pd", "2g", 0, 0.5, 0.6371], ["Au", "1c", 0.5, 0.5, 0.5], ["As", "1d", 0, 0, 0.5], ["As", "2g", 0, 0.5, 0.8775]], "relaxed_in": "r²SCAN", "before_relaxation": {"source": "a calculated one from the Alexandria database", "space_group": "P-4m2", "cell": {"a": 4.496, "c": 10.285}, "sites": [["Sr", "2g", 0, 0.5, 0.2531], ["Pd", "1a", 0, 0, 0], ["Pd", "1b", 0.5, 0.5, 0], ["Pd", "2g", 0, 0.5, 0.6403], ["Au", "1c", 0.5, 0.5, 0.5], ["As", "1d", 0, 0, 0.5], ["As", "2g", 0, 0.5, 0.878]]}}, "values": {"formation_energy_eV_per_atom": -0.751, "energy_above_hull_meV_per_atom": 68, "cohesive_energy_eV_per_atom": 3.95, "band_gap_eV": 0.0, "states_at_fermi_level_per_eV_per_atom": 0.43, "unenhanced_sommerfeld_coefficient_mJ_per_K2_per_mol_of_atoms": 1.02, "density_g_per_cm3": 8.37, "volume_Å3_per_atom": 20.29, "magnetic_order": "none", "formation_energy_with_spin_orbit_eV_per_atom": -0.748, "band_gap_with_spin_orbit_eV": 0.0, "states_at_fermi_level_with_spin_orbit_per_eV_per_atom": 0.44, "dimensions_of_bonding": 3, "is_polar": false, "nearest_neighbours_Å": {"Pd–As": 2.43, "Pd–Au": 2.63, "Sr–Au": 3.36}, "neighbours": {"Sr": "2 Au at 3.36 Å, 6 As (2 at 3.36 and 4 at 3.43 Å) and 8 Pd (4 at 3.36 and 4 at 3.40 Å) [1 more As at 3.80 Å]", "Pd1 and Pd2": "4 As at 2.56 Å, 4 Pd at 3.17 Å and 4 Sr at 3.40 Å [PdAs₄ tetrahedron, angles 104 to 122°]", "Pd3": "3 As (1 at 2.43 and 2 at 2.63 Å), 2 Au at 2.63 Å and 4 Sr at 3.36 Å", "Au": "4 Pd at 2.63 Å, 4 As at 3.17 Å and 4 Sr at 3.36 Å", "As1": "4 Pd at 2.63 Å, 4 Au at 3.17 Å and 4 Sr at 3.36 Å", "As2": "5 Pd (1 at 2.43 and 4 at 2.56 Å) and 4 Sr at 3.43 Å"}, "lowest_mixture_of_other_formulas": [{"formula": "SrPd3As2", "space_group": "C2/m", "share_of_atoms": 0.5, "formation_energy_eV_per_atom": -0.784, "structure_is_from": "Alexandria"}, {"formula": "Sr2Pd4As3", "space_group": "I-4m2", "share_of_atoms": 0.3, "formation_energy_eV_per_atom": -0.89, "structure_is_from": "our own calculations"}, {"formula": "SrAuAs", "space_group": "P6_3/mmc", "share_of_atoms": 0.1, "formation_energy_eV_per_atom": -1.062, "structure_is_from": "the Materials Project"}, {"formula": "SrPdAu4", "space_group": "P-6m2", "share_of_atoms": 0.1, "formation_energy_eV_per_atom": -0.532, "structure_is_by_analogy": true}], "energy_above_that_mixture_meV_per_atom": 68}, "notes_on_the_results": {"notes": ["Through its 6 As, Sr shares faces with 2 Sr, edges with 2 Sr, 9 Pd and 2 Au, and corners with 8 Sr (Sr–As–Sr 124 to 135°), 10 Pd and 4 Au. Through their 4 As, Pd1 and Pd2 each share edges with 4 Sr and 4 Pd, and corners with 8 Sr and 8 Pd (Pd–As–Pd 119 to 122°). Through its 3 As, Pd3 shares edges with 5 Sr and 2 Au, and corners with 2 Sr, 10 Pd (Pd–As–Pd 106 to 119°) and 4 Au. Through its 4 As, Au shares edges with 4 Sr, 4 Pd and 4 Au, and corners with 8 Sr, 8 Pd and 4 Au (Au–As–Au 180°).", "No lower state came from starting with parallel or opposed spins."]}, "run_times": {"relaxation_and_ground_state": ["The learned potential PET-MAD, first guess at the structure, which DFT may not use (10 atoms): 17 s on 4 vCPUs (AMD EPYC).", "r²SCAN single point, 9 runs (10 atoms): from 16 s (196 k-points, light settings) to 37 s (432 k-points) on 4 vCPUs (AMD EPYC), summing to 3.5 min.", "r²SCAN single point, 3 runs (20 atoms, spin-polarised, light settings): from 20 s (98 k-points) to 40 s (128 k-points) on 16 vCPUs (AMD EPYC), summing to 83 s.", "r²SCAN relaxation (10 atoms, 196 k-points, 5 steps): 15 s on 16 vCPUs (AMD EPYC).", "r²SCAN single point with band energies (10 atoms, 256 k-points, bands at 115 k-points): 18 s on 16 vCPUs (AMD EPYC).", "r²SCAN single point with density of states (10 atoms, 147 k-points, 1,176-point k-mesh for the density of states): 14 s on 16 vCPUs (AMD EPYC).", "r²SCAN+SOC single point with density of states (10 atoms, 147 k-points, 1,176-point k-mesh for the density of states): 57 s on 16 vCPUs (AMD EPYC).", "Together these used 65 vCPU-minutes."]}}